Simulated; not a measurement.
{"formula": "CdS", "space_group": "P6_3mc", "property": "a dopant's or impurity's charge states, levels and formation energy", "of": {"defect": "Ti on Cd's site"}, "series": ["Guests on Cd's site in CdS (P6_3mc)", "Ti on Cd's site in different crystals"], "results": {"r²SCAN+rVV10": {"method": {"name": "r²SCAN+rVV10 supercell at one k-point, searched from several starting structures in PBEsol, corrected for its size, and set against HSE06's band edges, with the energies of the states that are stable or nearly so from a larger supercell of 96 atoms", "program": "VASP 6.6.1 for the supercells and the alignment of the band edges, and our DFT code for the host's permittivities, gap in HSE06 and competing phases, with our own scripts for the search, the relaxations and the size correction", "known_error": "As it's run here, against 45 measured levels of 3d metals on a site (19 in Si or Ge), this method was 0.21 eV off on average, or 17% of the gap (101% at worst), and mostly too high, where guessing mid-gap is 24% off. Any that it didn't find in the gap (8) count as at its edge. That missed our pass mark, since it often mistook the change from one guest to another. As it's run here, 30 levels of 3d metals were 0.19 eV from measured ones on average, or 22% of their mean depth, and mostly too high. Any that it didn't find in the gap (1) count as at its edge. The tests of the method as it's run here weren't blind: the calculation, and our rules for which values count, were refined after results on those cases had been seen, though nothing was fitted to them. With earlier builds and no larger supercell, a blind test passed our mark on 28 levels of Ti to Cu, nearly all in tetrahedral semiconductors, whose depths were 0.18 eV from measured ones on average (21% of the mean depth), though both in gaps of over 3.5 eV were 0.8 eV too high. Formation energies were checked only for 8 interstitial 3d metals in Si, and were 0.43 eV (16%) from measured ones on average, and mostly too low.", "formation_energies": "They are VASP's, all lowered by 0.02 eV, which is our DFT code's difference from it on single points at a charge of +2, each with its own elements. That is because VASP's PAW files here are lighter."}, "values": {"host_band_gap_in_HSE06_eV": 2.23, "stable_charges": [2, 1, 0], "transition_levels": [{"charges": "+2/+1", "above_valence_band_eV": 1.12, "below_conduction_band_eV": 1.11}, {"charges": "+1/0", "above_valence_band_eV": 1.99, "below_conduction_band_eV": 0.24}], "formation_energy_with_fermi_level_at_valence_band_top_eV": {"+2": -1.74, "+1": -0.62, "0": 1.37}, "formation_energy_with_fermi_level_in_mid_gap_eV": 0.49, "growth_for_these_energies": {"favours_the_defect": "most", "chemical_potentials_from_elements_at_0_K_eV": {"Ti": -1.85, "Cd": -0.01}, "in_equilibrium_with": ["solid TiS from the Materials Project"]}, "unpaired_electrons": {"+2": 0, "+1": 1, "0": 2}, "capture_of_a_carrier": {"charge_before": 1, "captures": "hole", "zero_phonon_line_eV": 1.12, "relaxation_energy_eV": 0.39, "mean_phonon_energy_meV": 37, "huang_rhys_factor": 10.5, "classical_barrier_to_nonradiative_capture_eV": 0.34, "emission_peak_if_radiative_eV": 0.73, "emission_width_at_300_K_eV": 0.36}}, "bader_charges": {"method": "Bader's partition of r²SCAN+rVV10's density in our DFT code, on VASP's structures and spins, in units of e. They are usually much smaller than formal charges.", "by_the_cell's_charge": {"+2": {"guest": 1.86, "atom_that_it_replaces": 0.94, "nearest_neighbours": [{"element": "S", "count": 4, "mean_charge": -0.97, "in_the_perfect_crystal": -0.94}]}, "+1": {"guest": 1.71, "atom_that_it_replaces": 0.94, "nearest_neighbours": [{"element": "S", "count": 4, "mean_charge": -1.02, "in_the_perfect_crystal": -0.94}]}, "0": {"guest": 1.44, "atom_that_it_replaces": 0.94, "nearest_neighbours": [{"element": "S", "count": 4, "mean_charge": -1.05, "in_the_perfect_crystal": -0.94}]}}}, "second_code": {"method": "Our DFT code repeated the stable states in r²SCAN+rVV10 as single points on VASP's structures and spins, with its own PAW files and its own energies of the elements. It then searched each for a lower electronic state, with the spin free and the atoms held. The structures, the band edges, any change in a larger supercell and any hydrogen-like estimate are taken from the first calculation, so those aren't checked.", "levels_above_valence_band": {"(+2/+1)": {"VASP_eV": 1.12, "dft_eV": 1.11, "difference_as_percent_of_the_gap": -0.4}, "(+1/0)": {"VASP_eV": 1.99, "dft_eV": 2.0, "difference_as_percent_of_the_gap": 0.5}}, "formation_energy_from_the_elements_in_mid_gap": {"VASP_eV": -1.33, "dft_eV": -1.35, "difference_as_percent": -1.7}, "search_by_charge": {"+2": "It found no state more than 0.05 eV lower.", "+1": "It found no state more than 0.05 eV lower.", "0": "It found no state more than 0.05 eV lower."}}, "g0w0": {"method": "Our DFT code ran G₀W₀ from r²SCAN, without spin–orbit coupling, on the host's own cell, with a k-mesh of 4×4×3, and on the defect's closed shells, with the supercell's 48 sites and one k-point. A closed shell's quasiparticle gives the level with the atoms held, and our own code corrects that for the cell's size, taking its charge as a point. VASP's energy of the relaxation that follows is added where an electron leaves, and subtracted where one arrives. A level that takes several electrons at once is the mean of its steps. These levels weren't converged in the cell's size or checked against measurements, and a d or f level can depend strongly on the functional from which G₀W₀ starts.", "host's_gap_eV": 2.5, "levels": {"(+2/+1)": {"r²SCAN+rVV10's_level_as_percent_of_HSE06's_gap": 50, "G₀W₀'s_level_above_its_valence_band_eV": 1.37, "as_percent_of_its_gap": 55, "steps": [{"from_charge": 2, "to_charge": 1, "G₀W₀'s_level_with_the_atoms_held_eV": 1.76, "r²SCAN+rVV10's_relaxation_energy_eV": 0.38}]}}}}, "HSE06": {"method": {"name": "HSE06 supercell at one k-point, with the atoms relaxed from where r²SCAN+rVV10 left them after a search in PBEsol, and corrected for its size, with r²SCAN+rVV10's changes of energy in a larger supercell of 96 atoms", "program": "Our DFT code, after the semilocal runs in VASP 6.6.1, with our own scripts for the search, the relaxations and the size correction", "known_error": "As it's run here, against 45 measured levels of 3d metals on a site (19 in Si or Ge), this method was 0.18 eV off on average, or 16% of the gap (101% at worst), where guessing mid-gap is 24% off. Any that it didn't find in the gap (7) count as at its edge. That missed our pass mark, since it often mistook the change from one guest to another. As it's run here, 30 levels of 3d metals were 0.18 eV from measured ones on average, or 21% of their mean depth. Any that it didn't find in the gap (5) count as at its edge. The tests of the method as it's run here weren't blind: the calculation, and our rules for which values count, were refined after results on those cases had been seen, though nothing was fitted to them."}, "values": {"host_band_gap_eV": 2.23, "stable_charges": [2, 1, 0], "transition_levels": [{"charges": "+2/+1", "above_valence_band_eV": 0.79, "below_conduction_band_eV": 1.44}, {"charges": "+1/0", "above_valence_band_eV": 1.91, "below_conduction_band_eV": 0.31}]}}, "DD-RSH-CAM": {"method": {"name": "DD-RSH-CAM supercell at one k-point, with the atoms relaxed from where r²SCAN+rVV10 left them after a search in PBEsol, and corrected for its size, with r²SCAN+rVV10's changes of energy in a larger supercell of 96 atoms", "program": "Our DFT code, after the semilocal runs in VASP 6.6.1, with our own scripts for the search, the relaxations and the size correction", "known_error": "As it's run here, against 42 measured levels of 3d metals on a site (19 in Si or Ge), this method was 0.23 eV off on average, or 19% of the gap (89% at worst), where guessing mid-gap is 24% off. Any that it didn't find in the gap (7) count as at its edge. That missed our pass mark, since it often mistook the change from one guest to another. It gave no value for 3 more. As it's run here, 27 levels of 3d metals were 0.44 eV from measured ones on average, or 51% of their mean depth. We count that as a miss. Any that it didn't find in the gap (7) count as at its edge. It gave no value for 3 more, which may be the harder ones. The tests of the method as it's run here weren't blind: the calculation, and our rules for which values count, were refined after results on those cases had been seen, though nothing was fitted to them."}, "values": {"host_band_gap_eV": 2.81, "stable_charges": [2, 1, 0], "transition_levels": [{"charges": "+2/+1", "above_valence_band_eV": 0.82, "below_conduction_band_eV": 1.99}, {"charges": "+1/0", "above_valence_band_eV": 2.15, "below_conduction_band_eV": 0.66}]}}}, "formation_energy_from_the_elements_in_mid_gap": {"about": "The guest comes from its element at 0 K, and any atom that it replaces returns to its own, so no compound limits their chemical potentials. The Fermi level is in the middle of HSE06's gap, and each method has its own lowest charge there. The elements have r²SCAN's structures and magnetic orders in each method, but for weak moments and moves worth under 0.05 eV, and any change that r²SCAN found in a larger supercell is added in each. Unless it's noted otherwise, the r²SCAN and rev-vdW-DF2 values are VASP's, shifted by our DFT code's difference from it on single points in r²SCAN. The HSE06 value comes from the same code and supercells as its levels, with no dispersion forces. The rev-vdW-DF2 value comes from single points in VASP on r²SCAN's structures and spins, at each charge within 0.5 eV of the lowest in r²SCAN. HSE06's and rev-vdW-DF2's formation energies haven't been checked against measurements. The charge in mid-gap is +2 in r²SCAN+rVV10, +1 in HSE06, +2 in rev-vdW-DF2. HSE06's value rests on elemental Ti, and a hybrid is poorly suited to a metal with partly filled d bands.", "r²SCAN+rVV10": {"program": "VASP, shifted towards our DFT code", "charge": 2, "energy_eV": -1.35}, "HSE06": {"program": "our DFT code", "charge": 1, "energy_eV": -1.71, "by_charge_with_fermi_level_at_valence_band_top_eV": {"+2": -3.62, "+1": -2.83, "0": -0.91}}, "rev-vdW-DF2": {"program": "VASP, shifted towards our DFT code", "charge": 2, "energy_eV": -1.35}, "agreement": {"on_the_sign": "they agree", "spread_eV": 0.36, "spread_as_percent_of_the_mean_size": 24}}, "explaining_quantities": {"about": "These are for the first supercell, and the charges that came out stable, except those whose energy is only an estimate. Each functional relaxes from the last one's structure, and stops once it's predicted to gain under 8 meV more (16 in r²SCAN, after its first step), so distances may be a few hundredths of an Å off its own minimum, or still the last one's. One k-point can split bonds that should be equal, by as much as 6% for a soft centre in a narrow gap, and so a splitting of that size doesn't show a real distortion. A guest's move off its site may be false too. Orbitals are Kohn–Sham ones at the supercell's one k-point, which misses the band edges, and count from that functional's own valence-band top with no correction for the cell's charge, so they aren't transition levels. The nearest atoms needn't all be bonded.", "host_band_edges_on_r²SCAN+rVV10's_structure_with_the_mean_potentials_aligned": {"r²SCAN+rVV10": {"valence_band_top_eV": 0.0, "conduction_band_bottom_eV": 1.6}, "HSE06": {"valence_band_top_eV": -0.38, "conduction_band_bottom_eV": 1.85}}, "host_static_permittivity_in_r²SCAN_principal_values": [8.5, 8.5, 9.1], "r²SCAN+rVV10": {"moments_and_shares": "within VASP's atomic spheres", "nearest_atoms_of_the_replaced_atom_Å": {"S": [2.53, 2.53, 2.53, 2.54]}, "by_charge": {"+2": {"no_atom_moved_in_this_functional": true, "nearest_atoms_Å": {"S": [2.3, 2.3, 2.3, 2.3]}, "guest_off_its_site_Å": 0.01, "largest_move_of_a_host_atom_Å": 0.24, "the_cell's_moment_μB": 0, "highest_filled_orbital": {"eV": -0.33, "percent_on_the_guest": 1}, "lowest_empty_orbital": {"eV": 1.43, "percent_on_the_guest": 85}}, "+1": {"no_atom_moved_in_this_functional": true, "nearest_atoms_Å": {"S": [2.37, 2.37, 2.37, 2.38]}, "guest_off_its_site_Å": 0.02, "largest_move_of_a_host_atom_Å": 0.17, "the_cell's_moment_μB": 1, "moment_on_the_guest_μB": 0.88, "highest_filled_orbital": {"eV": 1.2, "percent_on_the_guest": 86}, "lowest_empty_orbital": {"eV": 1.74, "percent_on_the_guest": 87}}, "0": {"nearest_atoms_Å": {"S": [2.45, 2.45, 2.45, 2.47]}, "guest_off_its_site_Å": 0.03, "largest_move_of_a_host_atom_Å": 0.1, "the_cell's_moment_μB": 2, "moment_on_the_guest_μB": 1.56, "highest_filled_orbital": {"eV": 2.04, "percent_on_the_guest": 89}, "lowest_empty_orbital": {"eV": 2.51, "percent_on_the_guest": 7}}}}, "HSE06": {"moments_and_shares": "Hirshfeld's and Voronoi's, in our DFT code", "nearest_atoms_of_the_replaced_atom_Å": {"S": [2.53, 2.53, 2.53, 2.54]}, "by_charge": {"+2": {"nearest_atoms_Å": {"S": [2.28, 2.28, 2.28, 2.29]}, "guest_off_its_site_Å": 0.01, "largest_move_of_a_host_atom_Å": 0.26, "the_cell's_moment_μB": 0, "highest_filled_orbital": {"eV": -0.34, "percent_on_the_guest": 1}, "lowest_empty_orbital": {"eV": 2.29, "percent_on_the_guest": 67}}, "+1": {"nearest_atoms_Å": {"S": [2.39, 2.39, 2.39, 2.39]}, "guest_off_its_site_Å": 0.01, "largest_move_of_a_host_atom_Å": 0.16, "the_cell's_moment_μB": 1, "moment_on_the_guest_μB": 0.91, "highest_filled_orbital": {"eV": 0.37, "percent_on_the_guest": 63}, "lowest_empty_orbital": {"eV": 2.72, "percent_on_the_guest": 70}}, "0": {"nearest_atoms_Å": {"S": [2.48, 2.48, 2.48, 2.5]}, "guest_off_its_site_Å": 0.02, "largest_move_of_a_host_atom_Å": 0.06, "the_cell's_moment_μB": 2, "moment_on_the_guest_μB": 1.71, "highest_filled_orbital": {"eV": 1.62, "percent_on_the_guest": 77}, "lowest_empty_orbital": {"eV": 3.17, "percent_on_the_guest": 2}}}}, "DD-RSH-CAM": {"moments_and_shares": "Hirshfeld's and Voronoi's, in our DFT code", "nearest_atoms_of_the_replaced_atom_Å": {"S": [2.53, 2.53, 2.53, 2.54]}, "by_charge": {"+2": {"nearest_atoms_Å": {"S": [2.27, 2.27, 2.27, 2.27]}, "guest_off_its_site_Å": 0.01, "largest_move_of_a_host_atom_Å": 0.28, "the_cell's_moment_μB": 0, "highest_filled_orbital": {"eV": -0.35, "percent_on_the_guest": 1}, "lowest_empty_orbital": {"eV": 3.18, "percent_on_the_guest": 62}}, "+1": {"nearest_atoms_Å": {"S": [2.39, 2.39, 2.39, 2.4]}, "guest_off_its_site_Å": 0.01, "largest_move_of_a_host_atom_Å": 0.15, "the_cell's_moment_μB": 1, "moment_on_the_guest_μB": 0.93, "highest_filled_orbital": {"eV": -0.28, "percent_on_the_guest": 14}, "lowest_empty_orbital": {"eV": 3.65, "percent_on_the_guest": 49}}, "0": {"nearest_atoms_Å": {"S": [2.5, 2.5, 2.5, 2.51]}, "guest_off_its_site_Å": 0.02, "largest_move_of_a_host_atom_Å": 0.05, "the_cell's_moment_μB": 2, "moment_on_the_guest_μB": 1.76, "highest_filled_orbital": {"eV": 1.04, "percent_on_the_guest": 75}, "lowest_empty_orbital": {"eV": 3.8, "percent_on_the_guest": 2}}}}}, "structure": {"host": {"relaxed_in": "r²SCAN+rVV10", "relaxed_by": "our DFT code", "cell": {"a": 4.144, "c": 6.736}, "sites": [["Cd", "2b", "1/3", "2/3", 0], ["S", "2b", "1/3", "2/3", 0.3768]], "starting_structure": "a measured one from the Crystallography Open Database"}, "defect_in_r²SCAN+rVV10": {"supercell_vectors_Å": [[8.287, 0.0, -6.736], [-4.144, 7.177, -6.736], [4.144, 7.177, 6.736]], "the_16_nearest_atoms_from_the_guest_by_charge_Å": {"+2": [["S", 0.02, 0.0, 2.3], ["S", -1.89, -1.08, -0.76], ["S", 0.01, 2.17, -0.76], ["S", 1.88, -1.09, -0.76], ["Cd", -2.1, -1.22, 3.36], ["Cd", 0.0, 2.45, 3.35], ["Cd", 2.15, -1.21, 3.36], ["Cd", -2.04, -1.18, -3.43], ["Cd", -4.17, 0.04, 0.04], ["Cd", 0.02, 2.37, -3.42], ["Cd", 2.13, 3.59, 0.04], ["Cd", 2.06, -3.64, 0.04], ["Cd", 2.07, -1.19, -3.43], ["Cd", -2.05, -3.64, 0.0], ["Cd", -2.12, 3.6, 0.0], ["Cd", 4.18, 0.05, 0.0]], "+1": [["S", 1.94, -1.13, -0.75], ["S", -0.01, 2.25, -0.75], ["S", -1.95, -1.11, -0.76], ["S", 0.01, 0.01, 2.38], ["Cd", -2.05, -1.18, -3.36], ["Cd", 0.02, 2.38, -3.35], ["Cd", 2.07, -1.18, -3.35], ["Cd", -2.06, -1.2, 3.37], ["Cd", 0.0, 2.41, 3.37], ["Cd", 2.09, 3.58, 0.05], ["Cd", 4.15, 0.02, 0.01], ["Cd", 2.11, -1.19, 3.37], ["Cd", -4.15, 0.02, 0.05], ["Cd", -2.06, -3.6, 0.01], ["Cd", -2.1, 3.58, 0.01], ["Cd", 2.06, -3.61, 0.05]], "0": [["S", 2.01, -1.16, -0.78], ["S", 0.0, 2.33, -0.77], ["S", -2.02, -1.16, -0.78], ["S", 0.01, 0.02, 2.47], ["Cd", -2.05, -1.18, -3.33], ["Cd", 2.08, -1.18, -3.32], ["Cd", 0.02, 2.4, -3.32], ["Cd", -2.04, -1.18, 3.38], ["Cd", 2.06, -3.58, 0.04], ["Cd", 2.07, -1.17, 3.38], ["Cd", 2.07, 3.58, 0.04], ["Cd", 4.13, -0.01, 0.02], ["Cd", -4.14, -0.01, 0.03], ["Cd", -2.07, 3.58, 0.01], ["Cd", 0.01, 2.39, 3.38], ["Cd", -2.08, -3.58, 0.01]]}}}, "notes": {"on all the methods": ["Charges from +2 to −2 were calculated, in a supercell of 48 atoms whose images lie 10.7 Å apart. There, at one mean-value k-point, away from Γ, VASP relaxed 32 defect structures with PBEsol, and then, with r²SCAN+rVV10, the best at each charge that the defect held. A relaxation stops, often at its first step in the second functional, once it is predicted to gain under 4 meV more in the first or 8 meV in the second (16 after its first step), and that gain is counted. One that runs out of steps may have up to 50 meV left. The size correction (after Kumagai and Oba) uses a static permittivity of 8.5 to 9.1 by axis. Of the structures in PBEsol, 12 began from random distortions, at charges of +2, +1 and 0. Where PBEsol left other forms near the best there, the lowest few were relaxed in r²SCAN+rVV10 too. That stage found no clearly lower state that is counted.", "Only the nearest neighbours are listed, so longer bonds may be left out.", "Every value leaves out spin–orbit coupling, which in r²SCAN+rVV10 hardly changes the host's gap.", "The host was relaxed with its symmetry kept. On a coarser k-mesh that both codes took, VASP's gap with the supercell's PAW files differs from our DFT code's in HSE06 by −0.007 eV (−0.3%), and in DD-RSH-CAM by +0.011 eV (+0.4%).", "DD-RSH-CAM's share of exact exchange comes from the electronic permittivity in r²SCAN, and wasn't made self-consistent. Fitted to the screening in the random-phase approximation on r²SCAN's bands, its inverse range is 1.25 Å⁻¹.", "The search can still miss a lower structure. In 91 settled defects of a random sample, twelve further random starting structures at each charge that they held lowered the least energy at some Fermi level by over 0.1 eV in 11, in r²SCAN's first supercell. The median of those falls was 0.4 eV (17% of the gap), and the largest 1.9 eV. Counting unstable charges too, 27 of 424 states fell by over 0.1 eV. This record's values include no such further random structures.", "To scale any error here, 0.1 eV is 4.5% of this crystal's gap in HSE06. The tests and other runs of ours that the methods' notes cite mostly used earlier builds of the programs."], "on r²SCAN+rVV10": ["Aligned by the mean electrostatic potential, HSE06's valence-band top lies 0.38 eV below r²SCAN+rVV10's, and its conduction-band bottom 0.26 eV above r²SCAN+rVV10's, whose gap is 1.60 eV with the supercell's settings. Unless it is said below, a deep level stays put while those edges move, so its depth changes by that edge's shift.", "With r²SCAN+rVV10, VASP also relaxed the states that are stable or nearly so in a larger supercell, of 96 atoms whose images lie 13.5 Å apart, and corrected them likewise. That changed their energies by +0.01 eV at +2, 0.00 eV at +1 and −0.01 eV at 0. The results include those changes, while the structures and the relaxation that follows a capture are the first cell's. Any other charge takes the change of the nearest one that was repeated. Counting from the valence-band top, the first cell alone gave (+2/+1) at 1.12 eV; (+1/0) at 2.00 eV.", "At a charge of +2, it has 4 S at 2.30 Å, where Cd had 4 S at 2.53 Å. At a charge of +1, with one unpaired electron and 89% of the atoms' spin on one Ti, it has 4 S at 2.37 Å, where Cd had 4 S at 2.53 Å. At a charge of 0, with two unpaired electrons and 90% of the atoms' spin on one Ti, it has 4 S at 2.46 Å, where Cd had 4 S at 2.53 Å.", "At a charge of +1 the defect can capture a hole from the valence-band top, which frees 1.12 eV. The atoms then move, by 1.8 amu^½ Å in mass-weighted distance, and give 0.39 eV to phonons, so the emission peaks at 0.73 eV. Of that relaxation, 0.15 eV is the correction for the cell's size, mostly for the ions' polarisation beyond it. The motion and its forces are only those within the cell. By the forces that set off that motion, the phonons' mean energy is 37 meV, and so the Huang–Rhys factor is 10. That makes the band 0.28 eV wide at half its height in the cold, and 0.36 eV at 300 K. The two states' parabolas cross 0.34 eV up, which is the classical barrier to capture without light. Any error in HSE06's gap passes into these energies. Stiff modes rule the phonons' mean energy, so the Huang–Rhys factor is a lower bound. This isn't the light of a transition within Ti's own d or f shells, which wasn't calculated. In our tests of an earlier version of this method in GaN, emission peaks were 0.15 to 0.9 eV too low, or 4 to 26% of its gap.", "Where Ti has a partly filled d or f shell, its levels are less sure, since r²SCAN misplaces such a shell.", "With the Fermi level less than 0.87 eV above the valence-band top its energy is below zero, so it would form until it had pushed the Fermi level back.", "The chemical potentials rest on energies at 0 K in r²SCAN+rVV10, by our DFT code, of the elements, the host and any competing phases, each relaxed within its symmetry and searched for lower magnetic states in small cells. Those phases were picked from lists of known and predicted crystals by earlier calculations and learned potentials' estimates, so one may have been missed. Unmeasured cells that seem to be only the host with a little of the guest weren't counted.", "The formation energy depends only on the difference between the two chemical potentials, and other pairs may give the same."], "on HSE06": ["Our DFT code then relaxed the perfect cell and three of the defect's structures in HSE06, on the same lattice but without dispersion forces. The perfect cell's atoms hardly moved. The valence-band top and the gap of 2.23 eV are HSE06's by our DFT code for the crystal's own cell, whose atoms were relaxed likewise, but on a k-mesh and with its symmetry kept. That hardly changed the gap.", "At each structure's end our DFT code searched for a lower electronic state, with the net spin free. The atoms were held in that search, so it can miss a state that is lower only once they have moved. For the states that count it found none more than 0.03 eV lower.", "With r²SCAN+rVV10, VASP also relaxed the states that are stable or nearly so in a larger supercell, of 96 atoms whose images lie 13.5 Å apart, and corrected them likewise. That changed their energies by +0.01 eV at +2, 0.00 eV at +1 and −0.01 eV at 0. HSE06 wasn't run in that cell, and its energies at those charges are given the same changes. Any other charge takes the change of the nearest one that was repeated.", "No negative state was found to be stable in the gap.", "At a charge of +2, it has 4 S at 2.28 Å, where Cd had 4 S at 2.53 Å. At a charge of +1, with one unpaired electron and 91% of the atoms' spin on one Ti, it has 4 S at 2.39 Å, where Cd had 4 S at 2.53 Å. At a charge of 0, with two unpaired electrons and 86% of the atoms' spin on one Ti, it has 4 S at 2.48 Å, where Cd had 4 S at 2.53 Å.", "The defect's own relaxation in HSE06 gained 0.01 eV at +2, 0.01 eV at +1 and 0.01 eV at 0.", "The atoms then move, by 2.0 amu^½ Å in mass-weighted distance, and give 0.51 eV to phonons, so the emission peaks at 0.93 eV. Of that relaxation, 0.10 eV is the correction for the cell's size, mostly for the ions' polarisation beyond it. The motion and its forces are only those within the cell. By the forces that set off that motion, the phonons' mean energy is 41 meV, and so the Huang–Rhys factor is 12. That makes the band 0.34 eV wide at half its height in the cold, and 0.42 eV at 300 K. The two states' parabolas cross 0.43 eV up, which is the classical barrier to capture without light. Any error in HSE06's gap passes into these energies. Stiff modes rule the phonons' mean energy, so the Huang–Rhys factor is a lower bound. This isn't the light of a transition within Ti's own d or f shells, which wasn't calculated. This hybrid's light, as it's calculated here, wasn't checked against measurement.", "Where Ti has a partly filled d or f shell, its levels are less sure, since its starting structures and spins come from semilocal functionals, and a hybrid too can misplace such a shell."], "on DD-RSH-CAM": ["Our DFT code then relaxed the perfect cell and three of the defect's structures in DD-RSH-CAM, on the same lattice but without dispersion forces. The perfect cell's atoms hardly moved. The valence-band top and the gap of 2.81 eV are DD-RSH-CAM's by our DFT code for the crystal's own cell, whose atoms were relaxed likewise, but on a k-mesh and with its symmetry kept. That hardly changed the gap. DD-RSH-CAM's share of exact exchange falls from 100% at short range to 18% at long range, which is the inverse of the crystal's electronic permittivity, and is half way between at 0.4 Å.", "At each structure's end our DFT code searched for a lower electronic state, with the net spin free. The atoms were held in that search, so it can miss a state that is lower only once they have moved. For the states that count it found none more than 0.03 eV lower.", "With r²SCAN+rVV10, VASP also relaxed the states that are stable or nearly so in a larger supercell, of 96 atoms whose images lie 13.5 Å apart, and corrected them likewise. That changed their energies by +0.01 eV at +2, 0.00 eV at +1 and −0.01 eV at 0. DD-RSH-CAM wasn't run in that cell, and its energies at those charges are given the same changes. Any other charge takes the change of the nearest one that was repeated.", "No negative state was found to be stable in the gap.", "That puts (+2/+1) 1.11 eV and (+1/0) 0.24 eV below HSE06's conduction-band bottom.", "At a charge of +2, it has 4 S at 2.27 Å, where Cd had 4 S at 2.53 Å. At a charge of +1, with one unpaired electron and 93% of the atoms' spin on one Ti, it has 4 S at 2.39 Å, where Cd had 4 S at 2.53 Å. At a charge of 0, with two unpaired electrons and 88% of the atoms' spin on one Ti, it has 4 S at 2.50 Å, where Cd had 4 S at 2.53 Å.", "The defect's own relaxation in DD-RSH-CAM gained 0.02 eV at +2, 0.01 eV at +1 and 0.02 eV at 0.", "Of that relaxation, 0.10 eV is the correction for the cell's size, mostly for the ions' polarisation beyond it. The motion and its forces are only those within the cell. By the forces that set off that motion, the phonons' mean energy is 44 meV, and so the Huang–Rhys factor is 15. That makes the band 0.39 eV wide at half its height in the cold, and 0.47 eV at 300 K. The two states' parabolas cross 0.72 eV up, which is the classical barrier to capture without light. Any error in DD-RSH-CAM's gap passes into these energies. Stiff modes rule the phonons' mean energy, so the Huang–Rhys factor is a lower bound. This isn't the light of a transition within Ti's own d or f shells, which wasn't calculated. This hybrid's light, as it's calculated here, wasn't checked against measurement.", "Where Ti has a partly filled d or f shell, its levels are less sure, since its starting structures and spins come from semilocal functionals, and a hybrid too can misplace such a shell."]}, "run_times": ["HSE06 single point, with a search for lower states, in our DFT code, 2 runs (48 atoms): 574 to 598 s each on 8 vCPUs (AMD EPYC, Intel Xeon).", "HSE06 relaxation, with a search for lower states, in our DFT code, 4 runs (48 atoms): 240 to 1,133 s each on 8 vCPUs (AMD EPYC, Intel Xeon).", "HSE06 band edges of the host in our DFT code (4 atoms): 19 s on 16 vCPUs (Intel Xeon).", "HSE06 relaxation of the host's own cell in our DFT code (4 atoms): 7 s on 8 vCPUs (AMD EPYC).", "DD-RSH-CAM single point, with a search for lower states, in our DFT code, 2 runs (48 atoms): 212 to 880 s each on 8 vCPUs (AMD EPYC).", "DD-RSH-CAM relaxation, with a search for lower states, in our DFT code, 4 runs (48 atoms): 469 to 3,860 s each on 8 vCPUs (Intel Xeon).", "DD-RSH-CAM band edges of the host in our DFT code (4 atoms): 26 s on 16 vCPUs (Intel Xeon).", "DD-RSH-CAM relaxation of the host's own cell in our DFT code (4 atoms): 24 s on 8 vCPUs (Intel Xeon).", "HSE06 single point of a reference in our DFT code, 2 runs (2 atoms): 21 to 24 s each on 8 vCPUs (AMD EPYC).", "r²SCAN+rVV10 single point, with a search for lower states, in our DFT code, 4 runs (48 atoms): 30 to 120 s each on 8 vCPUs (AMD EPYC, Intel Xeon).", "r²SCAN+rVV10 single point of a reference in our DFT code, 2 runs (2 atoms): 4 to 9 s each on 8 vCPUs (AMD EPYC).", "G₀W₀ of the host in our DFT code (4 atoms): 8 s on 16 vCPUs (AMD EPYC).", "G₀W₀ of a doped supercell in our DFT code (48 atoms): 67 s on 16 vCPUs (Intel Xeon)."]}